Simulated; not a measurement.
{"formula": "YScAu2Si2", "space_group": "P3m1", "property": "electric field gradients and quadrupole couplings", "method": {"name": "r²SCAN", "program": "dft", "known_error": "These runs use's own PAW data, which differ from the ground state's."}, "notes": ["The gradients are for atoms at rest. Vzz is the tensor's principal value of largest size. A coupling is the size of eQVzz/h, for the isotope's tabulated quadrupole moment Q (Stone, IAEA, INDC(NDS)-0833, 2021). A site's number counts its element's sites in the structure's order.", "Spin–orbit coupling is left out, which can move the gradients at and beside Au. In our tests it moved some heavy elements' by next to nothing, and Bi's in Bi₂Se₃ by over half."], "caution": "Some of these results are doubtful; see the notes after them.", "values": {"sites": {"Y": {"Vzz_1e21_V_per_m2": -0.22, "asymmetry": 0.0}, "Sc": {"Vzz_1e21_V_per_m2": 0.16, "asymmetry": 0.0, "isotope": "45Sc", "quadrupole_coupling_size_MHz": 0.832, "highest_NQR_line_MHz": 0.178}, "Au1": {"Vzz_1e21_V_per_m2": 14.2, "asymmetry": 0.0, "Vzz_axis": "along c (towards a neighbouring Si)", "isotope": "197Au", "quadrupole_coupling_size_MHz": 188, "highest_NQR_line_MHz": 94.0}, "Au2": {"Vzz_1e21_V_per_m2": 32.0, "asymmetry": 0.0, "Vzz_axis": "along c", "isotope": "197Au", "quadrupole_coupling_size_MHz": 424, "highest_NQR_line_MHz": 212}, "Si1": {"Vzz_1e21_V_per_m2": 1.99, "asymmetry": 0.0}, "Si2": {"Vzz_1e21_V_per_m2": 1.44, "asymmetry": 0.0}}}, "structure": {"cell": {"a": 4.282, "c": 7.188}, "sites": [["Y", "1a", 0, 0, 0], ["Sc", "1a", 0, 0, 0.4981], ["Au", "1b", "1/3", "2/3", 0.3043], ["Au", "1c", "2/3", "1/3", 0.7581], ["Si", "1b", "1/3", "2/3", 0.6967], ["Si", "1c", "2/3", "1/3", 0.2234]], "relaxed_in": "r²SCAN", "starting_structure": "a calculated one from the Open Quantum Materials Database"}, "ground_state": {"method": "r²SCAN", "program": "dft", "energy_above_hull_meV_per_atom": 12, "magnetic_order": "none"}, "notes_on_the_results": {"notes": ["By Löwdin's projections in the DFT code, Au1's d orbitals hold 9.51 electrons, and dxy + dx²−y² − (dxz + dyz)/2 − dz² is −0.06, with z along the axis of Vzz; Au2's d orbitals hold 9.55 electrons, and dxy + dx²−y² − (dxz + dyz)/2 − dz² is −0.09, with z along the axis of Vzz. These counts move charge from anions to cations, so they compare only between sites with like neighbours, and to about 0.03 electron. A positive imbalance makes Vzz more positive, but uneven p orbitals, which aren't counted, often outweigh it.", "The gradient at Au1 and Au2 is less sure than the known error says. Those of linear gold(I) were 11 to 38% too small, and those of square-planar gold(III) up to 1.9 mm/s off, most of all where the measured one is near zero.", "At Y, Sc, Si1 and Si2, a coarser mesh of k-points may change the gradient by up to a quarter, or by 0.04 × 10²¹ V/m² where it is small."]}, "run_times": {"this_property": ["r²SCAN single point with electric field gradients (6 atoms, 4,356 k-points): 2.2 min on 4 vCPUs (Intel Xeon).", "r²SCAN single point with electric field gradients on a coarser k-mesh as a check (6 atoms, 2,025 k-points): 1.7 min on 4 vCPUs (Intel Xeon).", "r²SCAN single point (6 atoms, 972 k-points): 29 s on 4 vCPUs (AMD EPYC).", "Together these used 18 vCPU-minutes."]}}